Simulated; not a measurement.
{"formula": "Pd2Ag4Au3", "space_group": "C2/m", "property": "electric field gradients and quadrupole couplings", "method": {"name": "r²SCAN", "program": "our DFT code", "known_error": "These runs use's own PAW data, which differ from the ground state's."}, "notes": ["The gradients are for atoms at rest. Vzz is the tensor's principal value of largest size. A coupling is the size of eQVzz/h, for the isotope's tabulated quadrupole moment Q (Stone, IAEA, INDC(NDS)-0833, 2021). A site's number counts its element's sites in the structure's order.", "Spin–orbit coupling is left out, which can move the gradients at and beside Au. In our tests it moved some heavy elements' by next to nothing, and Bi's in Bi₂Se₃ by over half."], "caution": "Some of these results are doubtful; see the notes after them.", "values": {"sites": {"Pd": {"Vzz_1e21_V_per_m2": 1.22, "asymmetry": 0.71, "isotope": "105Pd", "quadrupole_coupling_size_MHz": 19.4, "highest_NQR_line_MHz": 5.39}, "Ag1": {"Vzz_1e21_V_per_m2": -1.51, "asymmetry": 0.95}, "Ag2": {"Vzz_1e21_V_per_m2": -2.72, "asymmetry": 0.18}, "Au1": {"Vzz_1e21_V_per_m2": 7.46, "asymmetry": 0.15, "Vzz_axis": "at 43° to its shortest bond (to Ag)", "isotope": "197Au", "quadrupole_coupling_size_MHz": 98.7, "highest_NQR_line_MHz": 49.5}, "Au2": {"Vzz_1e21_V_per_m2": -1.31, "asymmetry": 0.24, "Vzz_axis": "along its bonds to Ag and Pd", "isotope": "197Au", "quadrupole_coupling_size_MHz": 17.4, "highest_NQR_line_MHz": 8.77}}}, "structure": {"cell": {"a": 9.135, "b": 4.06, "c": 8.607, "beta": 109.31}, "sites": [["Pd", "4i", 0.3345, 0, 0.778], ["Ag", "4i", 0.0007, 0, 0.6682], ["Ag", "4i", 0.3327, 0, 0.1102], ["Au", "2a", 0, 0, 0], ["Au", "4i", 0.3315, 0, 0.4422]], "relaxed_in": "r²SCAN", "starting_structure": "a calculated one from the Alexandria database"}, "ground_state": {"method": "r²SCAN", "program": "our DFT code", "energy_above_hull_meV_per_atom": 0, "magnetic_order": "none"}, "notes_on_the_results": {"notes": ["At Au2, a coarser mesh of k-points changes the gradient by 8%.", "By Löwdin's projections in our DFT code, Au1's d orbitals hold 9.78 electrons, and dxy + dx²−y² − (dxz + dyz)/2 − dz² is 0.00, with z along the axis of Vzz; Au2's d orbitals hold 9.78 electrons, and dxy + dx²−y² − (dxz + dyz)/2 − dz² is 0.00, with z along the axis of Vzz. These counts move charge from anions to cations, so they compare only between sites with like neighbours, and to about 0.03 electron. A positive imbalance makes Vzz more positive, but uneven p orbitals, which aren't counted, often outweigh it.", "The gradient at Pd is what is left of large parts that cancel. In our repeats of gradients over 0.3 × 10²¹ V/m² that passed our other checks, our DFT code's and VASP's sizes differed by over a quarter at 3 of 36 sites of Pd.", "The gradient at Au1 and Au2 is less sure than the known error says. Those of linear gold(I) were 11 to 38% too small, and those of square-planar gold(III) up to 1.9 mm/s off, most of all where the measured one is near zero.", "At Pd, Ag1 and Ag2, a coarser mesh of k-points may change the gradient by up to a quarter, or by 0.04 × 10²¹ V/m² where it is small.", "Where the asymmetry is near 1, Vzz's sign and axis say little."]}, "run_times": {"this_property": ["Our DFT code, r²SCAN single point with electric field gradients (9 atoms, 2,800 k-points): 69 s on 16 vCPUs (Intel Xeon).", "Our DFT code, r²SCAN single point with electric field gradients on a coarser k-mesh as a check (9 atoms, 1,512 k-points): 56 s on 16 vCPUs (Intel Xeon).", "Our DFT code, r²SCAN single point (9 atoms, 675 k-points): 19 s on 16 vCPUs (AMD EPYC).", "Together these used 38 vCPU-minutes."]}}